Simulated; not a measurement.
{"subject": "A step of wet etching: the Si–H bond of Si–H on the dimer of a nine-atom cage cut from Si(100) and capped with H, attacked in water by NH₂O⁻, with 3 further water molecules", "context": "The cluster is a free molecule that stands for one site of silicon, with no lattice to hold it. The etchant is met in alkalis with hydroxylamine. Clusters and etchants are crossed systematically, so this needn't be a workable etch, and one step's rate isn't a film's etch rate.", "cluster_smiles": "[SiH2]1[SiH]2[SiH2][SiH]3[SiH2][SiH]1[SiH2][Si:1]3([H:2])[SiH2]2", "etchant_smiles": "[O-:3]N", "numbered_atoms": "1 is the centre, 2 leaves it, and 3 or an atom like it attacks. Protons on N, O, S and halogens are free to move, so the names are of the starting forms.", "total_charge": -1, "method": {"search": "A learned potential (OrbMol-v2), with a correction for the solvent that we fitted to DFT, searched at random for the complexes, intermediates and saddles, with protons passing directly or by way of the other molecules. It kept only paths on which the named etchant breaks the named bond, though a water may bind the centre too, and which leave the cluster's other bonds whole. So an attack by another of the molecules, on another bond or on a capping group may be faster. Most of that search ran on a quicker network that we taught to copy the potential, which then refined the lowest. All structures are closed shells, so no path by way of radicals, or of the solid's own electrons and holes, was searched.", "structures_and_vibrations": "B3LYP-D4 in PySCF, in a C-PCM continuum of water with SMD's radii (but at least 2 Å for metals), then converged the lowest candidates, followed each saddle downhill to both its ends by relaxations in short steps, and gave the vibrations, by differences of its forces. Its basis is def2-SVP on H to F, and def2-TZVP on heavier atoms without the main groups' f functions, with diffuse functions on N, chalcogens and halogens. Every structure, vibration and energy here is from DFT or beyond. ", "energies": "Final energies are single points by PySCF, in the def2-TZVPD basis with density fitting, in SMD's continuum of water at 25 °C, with SMD18's radii for Br and I and at least 2 Å for each metal. Elements past Kr have def2's scalar-relativistic core potentials, and there is no other relativity, no spin–orbit coupling and no counterpoise correction. The second continuum is C-PCM, with 1.2 times the van der Waals radii (1.32 Å for H, and at least 2.4 Å for metals) and no surface tensions. The values in a vacuum are on the same structures. There most ions with two or more negative charges don't bind their last electrons, which only the basis holds in. CCSD(T) is a composite estimate of its basis limit in a vacuum, with ωB97M-V's solvation energy added: Hartree–Fock in quadruple zeta, MP2's correlation extrapolated from triple and quadruple zeta (both by PySCF), and Psi4's DLPNO-CCSD(T) less its local MP2 in triple zeta, with its normal cut-offs, but for a tight one on pairs and looser ones on triples. The bases are jun-cc-pV(n+d)Z for H, B to F and Al to Cl, cc-pwCVnZ for the d block, and aug-cc-pwCVnZ less its highest diffuse shell for the heavier p block, with core potentials from Cu on. The d block's outer cores and the heavier p block's d shells are correlated, and other cores are frozen. On 14 small reactions of ours, the local approximation was 0.014 eV (0.6% of their mean size) from canonical CCSD(T) on average, and at most 0.04 eV (3%), and bound every complex a little too weakly.", "charges_and_bond_orders": "Charges, Wiberg's bond orders (both in intrinsic atomic orbitals) and frontier levels are ωB97M-V's in SMD. Atoms are numbered by their lines in that point's own structure, and angles are in degrees.", "free_energies": "A free energy adds to each method's energy the zero-point and thermal terms of a rigid rotor and harmonic oscillator, with Grimme's free-rotor entropy for soft modes, at 1 mol/L. Each state is the lowest arrangement that was found for it, with no symmetry number or entropy of conformers, so values are for one bond. Changes of conformer and of hydrogen bonds, the moves of protons away from an intermediate's centre or within the reactants' and products' complexes, and a metal's uptake of water are all taken to be fast.", "barriers_and_rates": "The barrier is the largest rise in free energy along the path, from the separate reactants, their complex, or any intermediate that is reached before that rise's top. B3LYP-D4, with estimated thermal terms, judges which minima off the path are so reached. But where such a minimum seemed deep enough to raise the barrier, and its way in lay within about 30 kJ/mol of that top, ωB97M-V at 25 °C settles it for all methods. Every method's barrier is along the path that is lowest by ωB97M-V, which needn't be its own lowest. Rates are Eyring's, with no tunnelling or recrossing. The continuum is that of pure water at 25 °C at every temperature, which is a rough stand-in for a hot or concentrated bath, and its own entropy is counted in the energy. Bringing molecules together costs a gas's entropy here, so a barrier from the separate reactants probably grows too fast with temperature, by roughly 15 kJ/mol in 100 K, and these rates give no reliable activation energy."}, "known_errors": "These calculations missed their check against measurements, in every method. On 31 measured rates of molecules in water, ωB97M-V's barriers are 13 kJ/mol (17%) off on average, which is over a hundredfold in rate. It orders 49 of 53 clearly different pairs of molecules' rates rightly, but its differences are about as far off as the measured ones are large. Against 19 etch rates of Si, Ge and their compounds, each taken as one site's barrier, it's 27 kJ/mol (30%) off, and orders only 16 of 21 clear pairs rightly, so it doesn't predict selectivities. Its 22 activation energies are 30 kJ/mol (51%) too low on average. No molecule tested an oxidation, fluoride's attack on Si, or any bond of Si or Ge but Si–O, and nothing tested HfO₂, ZrO₂, a low-k film or any III–V compound but AlN. For Si–Si and Si–H bonds, ωB97M-V's barriers are 4 kJ/mol (5%) off on average against five etch rates of silicon, in baths with no oxidant. In our own tests, three new searches in place of the one, with an earlier and less thorough way of following them up, moved 102 barriers by 4 kJ/mol (6%) on average, 13 of them by over 10, and by at most 26. Converging and vibrating the structures again in a triple-zeta basis on every atom moved 21 smaller cases' barriers by 1.2 kJ/mol (1.4%) on average, and by at most 4. The forces leave out the grid's response. Adding it, on a finer grid, moved 34 structures' free energies by 0.3 kJ/mol on average (0.4% of a typical barrier), and by at most 3.", "separate_reactants": {"about": "The zero of every level is the cluster alone at 1 mol/L, and the etchant together with its waters at 1 mol/L, each in the continuum. The etchant's waters are arranged as in a further search, for forms with fewer hydrogen bonds, whose softer vibrations lower the free energy. ", "cluster": {"centre": "Si8", "centre's_charge": 0.04, "centre's_neighbours": [{"atoms": "Si8–H21", "group": "H, which leaves", "length_ang": 1.489, "bond_order": 0.96, "charge": -0.08}, {"atoms": "Si8–Si4", "group": "SiH(Si)(Si)", "length_ang": 2.376, "bond_order": 0.98, "charge": 0.05, "angle_from_the_leaving_atom": 114}, {"atoms": "Si8–Si7", "group": "SiH₂(Si)", "length_ang": 2.353, "bond_order": 0.99, "charge": 0.24, "angle_from_the_leaving_atom": 114}, {"atoms": "Si8–Si9", "group": "SiH₂(Si)", "length_ang": 2.353, "bond_order": 0.99, "charge": 0.24, "angle_from_the_leaving_atom": 114}], "highest_filled_eV": -8.945, "lowest_empty_eV": 0.28}, "etchant_with_its_waters": {"molecules": "H₂NO⁻ + 3 H₂O", "highest_filled_eV": -8.154, "imaginary_modes_counted_as_real_per_cm": ["20i"]}}, "mechanism": "associative: the centre takes a new group, and the bond breaks afterwards", "lowest_path_found": [{"point": "the reactants' complex", "molecules": "Si₉H₁₄ + H₂NO⁻ + 3 H₂O", "free_energy_at_25_C_kJ_per_mol": {"ωB97M-V": 30.9, "PBE0-D3(BJ)": 30.7, "r²SCAN-D4": 29.7, "LC-ωPBE-D3(BJ)": 31.5, "ωB97M-V in C-PCM": 44.3}, "energy_without_thermal_terms_by_ωB97M-V_kJ_per_mol": -33.3, "centre": "Si8", "centre's_charge": 0.04, "centre's_neighbours": [{"atoms": "Si8–H9", "group": "H, which leaves", "length_ang": 1.487, "bond_order": 0.96, "charge": -0.07}, {"atoms": "Si8–Si4", "group": "SiH(Si)(Si)", "length_ang": 2.373, "bond_order": 0.98, "charge": 0.04, "angle_from_the_leaving_atom": 114}, {"atoms": "Si8–Si7", "group": "SiH₂(Si)", "length_ang": 2.353, "bond_order": 0.99, "charge": 0.24, "angle_from_the_leaving_atom": 114}, {"atoms": "Si8–Si10", "group": "SiH₂(Si)", "length_ang": 2.353, "bond_order": 0.99, "charge": 0.24, "angle_from_the_leaving_atom": 114}]}, {"point": "saddle 1", "what": "Between the two ends of its descents, Si8–O11 forms.", "unstable_mode_per_cm": "60i", "that_mode_mostly_changes": ["Si8–O11"], "free_energy_at_25_C_kJ_per_mol": {"ωB97M-V": 31.4, "PBE0-D3(BJ)": 37.3, "r²SCAN-D4": 31.8, "LC-ωPBE-D3(BJ)": 39.3, "ωB97M-V in C-PCM": 35.5}, "energy_without_thermal_terms_by_ωB97M-V_kJ_per_mol": -41.0, "centre": "Si8", "centre's_charge": 0.17, "centre's_neighbours": [{"atoms": "Si8–H9", "group": "H, which leaves", "length_ang": 1.487, "bond_order": 0.93, "charge": -0.1}, {"atoms": "Si8–Si4", "group": "SiH(Si)(Si)", "length_ang": 2.362, "bond_order": 0.96, "charge": 0.05, "angle_from_the_leaving_atom": 119}, {"atoms": "Si8–Si7", "group": "SiH₂(Si)", "length_ang": 2.34, "bond_order": 0.98, "charge": 0.24, "angle_from_the_leaving_atom": 120}, {"atoms": "Si8–Si10", "group": "SiH₂(Si)", "length_ang": 2.392, "bond_order": 0.91, "charge": 0.16, "angle_from_the_leaving_atom": 105}, {"atoms": "Si8–O11", "group": "O(N)", "length_ang": 2.483, "bond_order": 0.12, "charge": -0.65, "hydrogen_bonds_accepted": 2, "angle_from_the_leaving_atom": 78}]}, {"point": "intermediate 1", "what": "an adduct", "molecules": "Si₉H₁₆NO⁻ + 3 H₂O", "free_energy_at_25_C_kJ_per_mol": {"ωB97M-V": 13.6, "PBE0-D3(BJ)": 19.0, "r²SCAN-D4": 16.0, "LC-ωPBE-D3(BJ)": 27.1, "ωB97M-V in C-PCM": 16.1}, "energy_without_thermal_terms_by_ωB97M-V_kJ_per_mol": -60.6, "centre": "Si8", "centre's_charge": 0.36, "centre's_neighbours": [{"atoms": "Si8–H9", "group": "H, which leaves", "length_ang": 1.502, "bond_order": 0.88, "charge": -0.15}, {"atoms": "Si8–Si4", "group": "SiH(Si)(Si)", "length_ang": 2.382, "bond_order": 0.93, "charge": 0.0, "angle_from_the_leaving_atom": 122}, {"atoms": "Si8–Si7", "group": "SiH₂(Si)", "length_ang": 2.364, "bond_order": 0.93, "charge": 0.18, "angle_from_the_leaving_atom": 130}, {"atoms": "Si8–Si10", "group": "SiH₂(Si)", "length_ang": 2.504, "bond_order": 0.76, "charge": 0.06, "angle_from_the_leaving_atom": 89}, {"atoms": "Si8–O11", "group": "O(N)", "length_ang": 1.926, "bond_order": 0.35, "charge": -0.62, "hydrogen_bonds_accepted": 2, "angle_from_the_leaving_atom": 87}]}, {"point": "saddle 2", "what": "Between the two ends of its descents, Si8–H9 breaks and H32 moves from O13 to H9.", "unstable_mode_per_cm": "1167i", "that_mode_mostly_changes": ["H9–H32", "O13–H32"], "free_energy_at_25_C_kJ_per_mol": {"ωB97M-V": 83.1, "PBE0-D3(BJ)": 84.6, "r²SCAN-D4": 79.9, "LC-ωPBE-D3(BJ)": 91.6, "ωB97M-V in C-PCM": 78.4}, "energy_without_thermal_terms_by_ωB97M-V_kJ_per_mol": 35.3, "centre": "Si8", "centre's_charge": 0.53, "centre's_neighbours": [{"atoms": "Si8–H9", "group": "H, which leaves", "length_ang": 2.64, "bond_order": 0.04, "charge": -0.4}, {"atoms": "Si8–Si4", "group": "SiH(Si)(Si)", "length_ang": 2.356, "bond_order": 0.95, "charge": 0.05, "angle_from_the_leaving_atom": 65}, {"atoms": "Si8–Si7", "group": "SiH₂(Si)", "length_ang": 2.342, "bond_order": 0.95, "charge": 0.2, "angle_from_the_leaving_atom": 66}, {"atoms": "Si8–Si10", "group": "SiH₂(Si)", "length_ang": 2.362, "bond_order": 0.91, "charge": 0.17, "angle_from_the_leaving_atom": 161}, {"atoms": "Si8–O11", "group": "O(N)", "length_ang": 1.696, "bond_order": 0.69, "charge": -0.61, "hydrogen_bonds_accepted": 1, "angle_from_the_leaving_atom": 86}], "other_changing_bonds": [{"atoms": "H9–H32", "length_ang": 1.078, "bond_order": 0.44}, {"atoms": "O13–H32", "length_ang": 1.179, "bond_order": 0.46}]}, {"point": "the products' complex", "molecules": "Si₉H₁₆NO₂⁻ + H₂ + 2 H₂O", "free_energy_at_25_C_kJ_per_mol": {"ωB97M-V": -40.4, "PBE0-D3(BJ)": -23.7, "r²SCAN-D4": -40.0, "LC-ωPBE-D3(BJ)": -22.3, "ωB97M-V in C-PCM": -48.0}, "energy_without_thermal_terms_by_ωB97M-V_kJ_per_mol": -92.0, "centre": "Si8", "centre's_charge": 0.78, "centre's_neighbours": [{"atoms": "Si8–H9", "group": "H₂, which leaves", "length_ang": 4.362, "bond_order": 0, "charge": 0.01}, {"atoms": "Si8–Si4", "group": "SiH(Si)(Si)", "length_ang": 2.425, "bond_order": 0.84, "charge": -0.04}, {"atoms": "Si8–Si7", "group": "SiH₂(Si)", "length_ang": 2.469, "bond_order": 0.76, "charge": 0.06}, {"atoms": "Si8–Si10", "group": "SiH₂(Si)", "length_ang": 2.368, "bond_order": 0.9, "charge": 0.14}, {"atoms": "Si8–O11", "group": "O(N)", "length_ang": 1.858, "bond_order": 0.45, "charge": -0.65, "hydrogen_bonds_accepted": 1}, {"atoms": "Si8–O15", "group": "OH", "length_ang": 1.72, "bond_order": 0.66, "charge": -0.89, "hydrogen_bonds_accepted": 1}]}], "barrier": {"at_25_C_kJ_per_mol": {"ωB97M-V": 83.1, "PBE0-D3(BJ)": 84.6, "r²SCAN-D4": 79.9, "LC-ωPBE-D3(BJ)": 91.6, "ωB97M-V in C-PCM": 78.4}, "range_over_the_methods_kJ_per_mol": 13.2, "that_range_as_percent_of_ωB97M-V's_barrier": 16, "by_ωB97M-V_it_runs": "from the separate reactants to saddle 2", "its_parts_by_ωB97M-V_kJ_per_mol": {"energy_in_a_vacuum": -29.8, "the_continuum": 65.1, "zero_point_energy": -7.8, "thermal_enthalpy": 0.6, "minus_T_times_entropy": 54.9}, "the_same_rise_by_the_structures'_B3LYP-D4_kJ_per_mol": 98.7}, "rates": [{"celsius": 25, "barrier_by_ωB97M-V_kJ_per_mol": 83.1, "log10_of_the_rate_per_second_with_1_mol_per_L_of_etchant": {"ωB97M-V": -1.8, "PBE0-D3(BJ)": -2.0, "r²SCAN-D4": -1.2, "LC-ωPBE-D3(BJ)": -3.3, "ωB97M-V in C-PCM": -0.9}, "log10_of_the_dilute_rate_constant_from_the_separate_reactants_by_ωB97M-V_L_per_mol_s": -1.8}, {"celsius": 80, "barrier_by_ωB97M-V_kJ_per_mol": 93.3, "log10_of_the_rate_per_second_with_1_mol_per_L_of_etchant": {"ωB97M-V": -0.9, "PBE0-D3(BJ)": -1.1, "r²SCAN-D4": -0.5, "LC-ωPBE-D3(BJ)": -2.2, "ωB97M-V in C-PCM": -0.2}}], "another_path": {"mechanism": "associative: the centre takes a new group, and the bond breaks afterwards", "points": ["the reactants' complex", {"point": "saddle 3", "what": "Between the two ends of its descents, Si8–O15 forms.", "unstable_mode_per_cm": "94i", "that_mode_mostly_changes": ["Si8–O15"], "free_energy_at_25_C_kJ_per_mol": {"ωB97M-V": 43.2, "PBE0-D3(BJ)": 49.7, "r²SCAN-D4": 46.6, "LC-ωPBE-D3(BJ)": 50.0, "ωB97M-V in C-PCM": 41.9}, "energy_without_thermal_terms_by_ωB97M-V_kJ_per_mol": -19.9, "centre": "Si8", "centre's_charge": 0.2, "centre's_neighbours": [{"atoms": "Si8–H9", "group": "H, which leaves", "length_ang": 1.484, "bond_order": 0.94, "charge": -0.1}, {"atoms": "Si8–Si4", "group": "SiH(Si)(Si)", "length_ang": 2.359, "bond_order": 0.97, "charge": 0.05, "angle_from_the_leaving_atom": 120}, {"atoms": "Si8–Si7", "group": "SiH₂(Si)", "length_ang": 2.342, "bond_order": 0.98, "charge": 0.24, "angle_from_the_leaving_atom": 122}, {"atoms": "Si8–Si10", "group": "SiH₂(Si)", "length_ang": 2.411, "bond_order": 0.89, "charge": 0.14, "angle_from_the_leaving_atom": 102}, {"atoms": "Si8–O15", "group": "OH", "length_ang": 2.403, "bond_order": 0.14, "charge": -0.9, "hydrogen_bonds_accepted": 2, "angle_from_the_leaving_atom": 81}], "other_imaginary_modes_counted_as_real_per_cm": ["15i"]}, {"point": "intermediate 2", "what": "an adduct", "molecules": "Si₉H₁₅O⁻ + H₃NO + 2 H₂O", "free_energy_at_25_C_kJ_per_mol": {"ωB97M-V": 23.8, "PBE0-D3(BJ)": 29.2, "r²SCAN-D4": 28.5, "LC-ωPBE-D3(BJ)": 40.0, "ωB97M-V in C-PCM": 17.1}, "energy_without_thermal_terms_by_ωB97M-V_kJ_per_mol": -43.7, "centre": "Si8", "centre's_charge": 0.47, "centre's_neighbours": [{"atoms": "Si8–H9", "group": "H, which leaves", "length_ang": 1.496, "bond_order": 0.88, "charge": -0.15}, {"atoms": "Si8–Si4", "group": "SiH(Si)(Si)", "length_ang": 2.379, "bond_order": 0.93, "charge": 0.0, "angle_from_the_leaving_atom": 123}, {"atoms": "Si8–Si7", "group": "SiH₂(Si)", "length_ang": 2.351, "bond_order": 0.95, "charge": 0.18, "angle_from_the_leaving_atom": 128}, {"atoms": "Si8–Si10", "group": "SiH₂(Si)", "length_ang": 2.631, "bond_order": 0.64, "charge": -0.03, "angle_from_the_leaving_atom": 84}, {"atoms": "Si8–O15", "group": "OH", "length_ang": 1.823, "bond_order": 0.43, "charge": -0.88, "hydrogen_bonds_accepted": 2, "angle_from_the_leaving_atom": 93}], "imaginary_modes_counted_as_real_per_cm": ["48i"]}, {"point": "saddle 4", "what": "Between the two ends of its descents, Si8–O11 forms.", "unstable_mode_per_cm": "65i", "that_mode_mostly_changes": ["Si8–O11"], "free_energy_at_25_C_kJ_per_mol": {"ωB97M-V": 62.0, "PBE0-D3(BJ)": 65.6, "r²SCAN-D4": 60.9, "LC-ωPBE-D3(BJ)": 79.0, "ωB97M-V in C-PCM": 59.5}, "energy_without_thermal_terms_by_ωB97M-V_kJ_per_mol": -19.2, "centre": "Si8", "centre's_charge": 0.54, "centre's_neighbours": [{"atoms": "Si8–H9", "group": "H, which leaves", "length_ang": 1.53, "bond_order": 0.76, "charge": -0.24}, {"atoms": "Si8–Si4", "group": "SiH(Si)(Si)", "length_ang": 2.462, "bond_order": 0.75, "charge": -0.06, "angle_from_the_leaving_atom": 163}, {"atoms": "Si8–Si7", "group": "SiH₂(Si)", "length_ang": 2.399, "bond_order": 0.87, "charge": 0.12, "angle_from_the_leaving_atom": 98}, {"atoms": "Si8–Si10", "group": "SiH₂(Si)", "length_ang": 2.451, "bond_order": 0.8, "charge": 0.1, "angle_from_the_leaving_atom": 88}, {"atoms": "Si8–O11", "group": "O(N)", "length_ang": 2.483, "bond_order": 0.13, "charge": -0.68, "hydrogen_bonds_accepted": 1, "angle_from_the_leaving_atom": 80}, {"atoms": "Si8–O15", "group": "OH", "length_ang": 1.802, "bond_order": 0.48, "charge": -0.93, "hydrogen_bonds_accepted": 1, "angle_from_the_leaving_atom": 90}]}, {"point": "intermediate 3", "what": "an adduct", "molecules": "Si₉H₁₈NO₂⁻ + 2 H₂O", "free_energy_at_25_C_kJ_per_mol": {"ωB97M-V": 51.9, "PBE0-D3(BJ)": 55.6, "r²SCAN-D4": 50.3, "LC-ωPBE-D3(BJ)": 71.8, "ωB97M-V in C-PCM": 45.5}, "energy_without_thermal_terms_by_ωB97M-V_kJ_per_mol": -26.7, "centre": "Si8", "centre's_charge": 0.66, "centre's_neighbours": [{"atoms": "Si8–H9", "group": "H, which leaves", "length_ang": 1.557, "bond_order": 0.69, "charge": -0.28}, {"atoms": "Si8–Si4", "group": "SiH(Si)(Si)", "length_ang": 2.469, "bond_order": 0.72, "charge": -0.07, "angle_from_the_leaving_atom": 170}, {"atoms": "Si8–Si7", "group": "SiH₂(Si)", "length_ang": 2.445, "bond_order": 0.79, "charge": 0.07, "angle_from_the_leaving_atom": 93}, {"atoms": "Si8–Si10", "group": "SiH₂(Si)", "length_ang": 2.5, "bond_order": 0.74, "charge": 0.04, "angle_from_the_leaving_atom": 87}, {"atoms": "Si8–O11", "group": "O(N)", "length_ang": 1.948, "bond_order": 0.37, "charge": -0.65, "hydrogen_bonds_accepted": 0, "angle_from_the_leaving_atom": 87}, {"atoms": "Si8–O15", "group": "OH", "length_ang": 1.827, "bond_order": 0.45, "charge": -0.9, "hydrogen_bonds_accepted": 1, "angle_from_the_leaving_atom": 91}]}, {"point": "saddle 5", "what": "Between the two ends of its descents, Si8–H9 breaks and H30 moves from N12 to H9.", "unstable_mode_per_cm": "1042i", "that_mode_mostly_changes": ["N12–H30", "H9–H30"], "free_energy_at_25_C_kJ_per_mol": {"ωB97M-V": 85.4, "PBE0-D3(BJ)": 80.3, "r²SCAN-D4": 67.4, "LC-ωPBE-D3(BJ)": 96.9, "ωB97M-V in C-PCM": 80.5}, "energy_without_thermal_terms_by_ωB97M-V_kJ_per_mol": 15.3, "centre": "Si8", "centre's_charge": 0.69, "centre's_neighbours": [{"atoms": "Si8–H9", "group": "H₂, which leaves", "length_ang": 1.866, "bond_order": 0.31, "charge": -0.25}, {"atoms": "Si8–Si4", "group": "SiH(Si)(Si)", "length_ang": 2.422, "bond_order": 0.81, "charge": -0.05, "angle_from_the_leaving_atom": 172}, {"atoms": "Si8–Si7", "group": "SiH₂(Si)", "length_ang": 2.43, "bond_order": 0.82, "charge": 0.09, "angle_from_the_leaving_atom": 88}, {"atoms": "Si8–Si10", "group": "SiH₂(Si)", "length_ang": 2.465, "bond_order": 0.78, "charge": 0.08, "angle_from_the_leaving_atom": 82}, {"atoms": "Si8–O11", "group": "O(N)", "length_ang": 1.891, "bond_order": 0.43, "charge": -0.6, "hydrogen_bonds_accepted": 1, "angle_from_the_leaving_atom": 82}, {"atoms": "Si8–O15", "group": "OH", "length_ang": 1.791, "bond_order": 0.5, "charge": -0.91, "hydrogen_bonds_accepted": 1, "angle_from_the_leaving_atom": 86}], "other_changing_bonds": [{"atoms": "H9–H30", "length_ang": 1.024, "bond_order": 0.4}, {"atoms": "N12–H30", "length_ang": 1.29, "bond_order": 0.44}]}, "the products' complex"], "barrier_at_25_C_kJ_per_mol": {"ωB97M-V": 85.4, "PBE0-D3(BJ)": 80.3, "r²SCAN-D4": 67.4, "LC-ωPBE-D3(BJ)": 96.9, "ωB97M-V in C-PCM": 80.5}}, "a_third_path": {"mechanism": "associative: the centre takes a new group, and the bond breaks afterwards", "points": ["the reactants' complex", "saddle 1", "intermediate 1", {"point": "held point 1", "what": "No lower saddle was found for this part, in which Si8–H9 breaks. In its place this is the structure relaxed with Si8–H9 held apart, from which DFT falls to the bonded side when it's let go.", "force_left_on_that_bond_eV_per_ang": 0.06, "free_energy_at_25_C_kJ_per_mol": {"ωB97M-V": 85.6, "PBE0-D3(BJ)": 85.0, "r²SCAN-D4": 83.3, "LC-ωPBE-D3(BJ)": 92.9, "ωB97M-V in C-PCM": 87.3}, "energy_without_thermal_terms_by_ωB97M-V_kJ_per_mol": 29.8, "centre": "Si8", "centre's_charge": 0.52, "centre's_neighbours": [{"atoms": "Si8–H9", "group": "H, which leaves", "length_ang": 3.018, "bond_order": 0, "charge": -0.49}, {"atoms": "Si8–Si4", "group": "SiH(Si)(Si)", "length_ang": 2.371, "bond_order": 0.93, "charge": 0.01, "angle_from_the_leaving_atom": 66}, {"atoms": "Si8–Si7", "group": "SiH₂(Si)", "length_ang": 2.356, "bond_order": 0.94, "charge": 0.19, "angle_from_the_leaving_atom": 73}, {"atoms": "Si8–Si10", "group": "SiH₂(Si)", "length_ang": 2.352, "bond_order": 0.95, "charge": 0.21, "angle_from_the_leaving_atom": 168}, {"atoms": "Si8–O11", "group": "O(N)", "length_ang": 1.69, "bond_order": 0.73, "charge": -0.63, "hydrogen_bonds_accepted": 0, "angle_from_the_leaving_atom": 83}]}, {"point": "intermediate 4", "what": "an intermediate with the bond broken and a new group on the centre", "molecules": "Si₉H₁₅NO + H⁻ + 3 H₂O", "free_energy_at_25_C_kJ_per_mol": {"ωB97M-V": 82.2, "PBE0-D3(BJ)": 87.8, "r²SCAN-D4": 81.3, "LC-ωPBE-D3(BJ)": 93.6, "ωB97M-V in C-PCM": 78.6}, "energy_without_thermal_terms_by_ωB97M-V_kJ_per_mol": 20.2, "centre": "Si8", "centre's_charge": 0.52, "centre's_neighbours": [{"atoms": "Si8–H9", "group": "H, which leaves", "length_ang": 4.455, "bond_order": 0, "charge": -0.62}, {"atoms": "Si8–Si4", "group": "SiH(Si)(Si)", "length_ang": 2.378, "bond_order": 0.93, "charge": 0.0, "angle_from_the_leaving_atom": 70}, {"atoms": "Si8–Si7", "group": "SiH₂(Si)", "length_ang": 2.35, "bond_order": 0.96, "charge": 0.21, "angle_from_the_leaving_atom": 117}, {"atoms": "Si8–Si10", "group": "SiH₂(Si)", "length_ang": 2.354, "bond_order": 0.95, "charge": 0.2, "angle_from_the_leaving_atom": 136}, {"atoms": "Si8–O11", "group": "O(N)", "length_ang": 1.687, "bond_order": 0.71, "charge": -0.61, "hydrogen_bonds_accepted": 1, "angle_from_the_leaving_atom": 45}]}, {"point": "saddle 6", "what": "Between the two ends of its descents, H32 moves from O13 to H9.", "unstable_mode_per_cm": "1344i", "that_mode_mostly_changes": ["H9–H32", "O13–H32"], "free_energy_at_25_C_kJ_per_mol": {"ωB97M-V": 85.9, "PBE0-D3(BJ)": 87.7, "r²SCAN-D4": 78.3, "LC-ωPBE-D3(BJ)": 94.7, "ωB97M-V in C-PCM": 82.4}, "energy_without_thermal_terms_by_ωB97M-V_kJ_per_mol": 38.7, "centre": "Si8", "centre's_charge": 0.52, "centre's_neighbours": [{"atoms": "Si8–H9", "group": "H₂, which leaves", "length_ang": 4.618, "bond_order": 0, "charge": -0.47}, {"atoms": "Si8–Si4", "group": "SiH(Si)(Si)", "length_ang": 2.374, "bond_order": 0.95, "charge": 0.02, "angle_from_the_leaving_atom": 57}, {"atoms": "Si8–Si7", "group": "SiH₂(Si)", "length_ang": 2.355, "bond_order": 0.95, "charge": 0.2, "angle_from_the_leaving_atom": 96}, {"atoms": "Si8–Si10", "group": "SiH₂(Si)", "length_ang": 2.354, "bond_order": 0.95, "charge": 0.2, "angle_from_the_leaving_atom": 156}, {"atoms": "Si8–O11", "group": "O(N)", "length_ang": 1.687, "bond_order": 0.71, "charge": -0.61, "hydrogen_bonds_accepted": 1, "angle_from_the_leaving_atom": 62}], "other_changing_bonds": [{"atoms": "H9–H32", "length_ang": 1.047, "bond_order": 0.5}, {"atoms": "O13–H32", "length_ang": 1.215, "bond_order": 0.42}]}, "the products' complex"], "barrier_at_25_C_kJ_per_mol": {"ωB97M-V": 85.9, "PBE0-D3(BJ)": 87.8, "r²SCAN-D4": 83.3, "LC-ωPBE-D3(BJ)": 94.7, "ωB97M-V in C-PCM": 87.3}}, "net_reaction": {"about": "That bond's reaction with the neutral reagent, between separate molecules in the continuum with no explicit water, each at 1 mol/L but for water, which is pure. Against eight measured equilibria, ωB97M-V's net reactions are 28 kJ/mol (109%) too favourable for the four in which HF replaces a borate's OH, and 6 (47%) off on average for the rest.", "smiles": "NO + [SiH2]1[SiH]2[SiH2][SiH]3[SiH2][SiH]1[SiH2][SiH]3[SiH2]2 >> NO[Si]12[SiH2][SiH]3[SiH2][SiH]([SiH2][SiH]1[SiH2]3)[SiH2]2 + [H][H]", "free_energy_at_25_C_kJ_per_mol": {"ωB97M-V": -30.7, "PBE0-D3(BJ)": -22.5, "r²SCAN-D4": -35.9, "LC-ωPBE-D3(BJ)": -25.0, "CCSD(T)": -29.4, "ωB97M-V in C-PCM": -35.3}, "energy_without_thermal_terms_by_ωB97M-V_kJ_per_mol": -29.7}, "starts_in_the_search": 8333, "series": ["Si–H on cages cut from silicon, in which what changes is the site", "Si–H on the dimer of a nine-atom cage cut from Si(100) and capped with H with each etchant"], "structures_ang": {"the separate cluster": ["Si 0.179 0.973 -2.211", "Si -1.474 -0.580 -1.582", "Si -2.588 0.202 0.332", "Si -0.836 0.200 1.903", "Si 0.384 2.157 1.434", "Si 1.636 1.467 -0.430", "Si 2.528 -0.532 0.420", "Si 0.584 -1.581 1.232", "Si -0.446 -2.489 -0.679", "H 0.963 0.425 -3.353", "H -0.476 2.228 -2.677", "H -2.379 -0.870 -2.729", "H -3.673 -0.747 0.709", "H -3.185 1.555 0.165", "H -1.294 0.101 3.315", "H 1.299 2.521 2.551", "H -0.507 3.316 1.160", "H 2.668 2.452 -0.860", "H 3.221 -1.360 -0.605", "H 3.495 -0.233 1.513", "H 0.843 -2.577 2.307", "H 0.540 -3.127 -1.593", "H -1.480 -3.500 -0.323"], "the reactants' complex": ["Si -3.839 0.604 -0.873", "Si -2.940 -0.844 -2.496", "Si -1.942 -2.685 -1.434", "Si -0.220 -1.623 -0.230", "Si -1.320 -0.732 1.650", "Si -2.234 1.228 0.734", "Si -0.406 2.137 -0.423", "Si 0.391 0.240 -1.565", "H 1.839 0.300 -1.899", "Si -1.015 0.110 -3.447", "O 2.376 0.565 1.899", "N 3.301 1.153 0.985", "O 2.931 -1.912 2.271", "O 4.274 -1.121 -0.172", "O 1.283 2.316 3.421", "H -4.985 -0.070 -0.200", "H -4.368 1.825 -1.543", "H -3.983 -1.215 -3.493", "H -1.410 -3.627 -2.458", "H -2.865 -3.437 -0.542", "H 0.914 -2.527 0.099", "H -0.403 -0.430 2.779", "H -2.374 -1.662 2.140", "H -2.841 2.148 1.737", "H 0.599 2.720 0.507", "H -0.820 3.199 -1.380", "H -0.474 -0.801 -4.494", "H -1.248 1.444 -4.064", "H 3.960 1.723 1.527", "H 3.920 -1.691 0.538", "H 2.123 -2.406 2.071", "H 2.783 1.828 0.410", "H 3.982 -0.211 0.150", "H 1.711 1.621 2.795", "H 0.613 2.758 2.880", "H 2.687 -0.922 2.120"], "saddle 1": ["Si 1.608 -2.794 2.262", "Si 3.344 -1.369 1.556", "Si 2.830 0.815 2.241", "Si 0.896 1.216 0.961", "Si -0.790 0.113 2.170", "Si -0.487 -2.096 1.440", "Si -0.177 -1.975 -0.885", "Si 1.092 -0.016 -1.045", "H 1.163 0.712 -2.340", "Si 3.264 -0.976 -0.762", "O -1.230 0.825 -1.309", "N -1.536 0.837 -2.701", "O -3.557 -0.186 -0.516", "O -3.663 2.566 -2.754", "O -2.169 3.068 -0.346", "H 1.589 -2.839 3.753", "H 1.882 -4.183 1.790", "H 4.646 -1.869 2.086", "H 2.581 0.964 3.702", "H 3.950 1.730 1.879", "H 0.631 2.666 0.754", "H -2.158 0.624 1.904", "H -0.549 0.218 3.637", "H -1.548 -3.043 1.890", "H -1.435 -2.006 -1.674", "H 0.611 -3.178 -1.292", "H 4.405 -0.057 -1.069", "H 3.508 -2.220 -1.551", "H -1.646 -0.141 -2.999", "H -0.697 1.167 -3.194", "H -4.179 0.417 -0.949", "H -2.652 0.180 -0.759", "H -3.386 2.996 -1.922", "H -2.927 1.889 -2.868", "H -1.748 2.215 -0.706", "H -1.465 3.731 -0.381"], "intermediate 1": ["Si -3.668 0.191 -1.734", "Si -2.949 -2.037 -1.579", "Si -2.584 -2.593 0.671", "Si -0.785 -1.177 1.194", "Si -1.822 0.921 1.451", "Si -2.065 1.617 -0.775", "Si 0.069 1.215 -1.694", "Si 0.691 -0.807 -0.639", "H 1.845 -1.726 -0.920", "Si -0.702 -2.121 -2.252", "O 1.897 0.181 0.492", "N 2.719 -0.590 1.368", "O 4.208 1.455 2.531", "O 1.785 2.683 1.556", "O 3.914 1.379 -0.943", "H -3.863 0.551 -3.169", "H -4.983 0.398 -1.059", "H -3.942 -2.937 -2.240", "H -2.217 -4.037 0.772", "H -3.741 -2.369 1.584", "H -0.097 -1.561 2.464", "H -0.979 1.873 2.230", "H -3.134 0.825 2.154", "H -2.501 3.038 -0.909", "H 0.919 2.417 -1.450", "H -0.033 1.063 -3.174", "H -0.606 -1.786 -3.713", "H -0.345 -3.582 -2.196", "H 2.097 -1.082 2.020", "H 3.157 -1.325 0.797", "H 3.513 2.121 2.364", "H 3.782 0.634 2.158", "H 1.036 2.733 2.168", "H 1.733 1.771 1.167", "H 3.154 0.971 -0.458", "H 4.499 1.692 -0.237"], "saddle 2": ["Si 0.806 -2.905 -2.629", "Si 2.048 -0.904 -2.779", "Si 3.092 -0.443 -0.722", "Si 1.178 -0.238 0.645", "Si 0.541 -2.453 1.062", "Si -0.740 -2.895 -0.846", "Si -2.067 -1.000 -1.216", "Si -0.469 0.656 -0.782", "H -1.416 -0.511 1.389", "Si 0.615 0.965 -2.858", "O -1.050 2.102 -0.113", "N -2.039 2.734 -0.956", "O -1.664 0.181 3.522", "O 0.191 3.694 1.804", "O -0.005 2.164 4.124", "H 0.089 -3.119 -3.919", "H 1.758 -4.042 -2.467", "H 2.985 -0.999 -3.936", "H 4.034 -1.508 -0.278", "H 3.872 0.821 -0.856", "H 1.405 0.578 1.866", "H -0.124 -2.718 2.362", "H 1.753 -3.332 1.025", "H -1.477 -4.191 -0.827", "H -3.345 -0.937 -0.464", "H -2.432 -0.980 -2.669", "H -0.290 0.965 -4.040", "H 1.455 2.196 -2.926", "H -2.839 2.885 -0.334", "H -1.655 3.664 -1.148", "H -1.481 -0.613 4.048", "H -1.535 -0.184 2.409", "H -0.241 3.138 1.122", "H 0.117 3.164 2.632", "H -0.434 2.662 4.835", "H -0.632 1.404 3.922"], "the products' complex": ["Si -1.565 -1.308 3.411", "Si 0.533 -0.309 3.069", "Si 0.196 1.894 2.339", "Si -0.831 1.561 0.250", "Si -3.049 1.038 0.816", "Si -2.833 -1.210 1.440", "Si -1.545 -1.898 -0.402", "Si 0.360 -0.348 -0.654", "H 3.448 -3.298 -1.545", "Si 1.540 -1.277 1.177", "O 1.652 0.930 -1.039", "N 2.786 0.431 -1.778", "O -0.845 0.627 -3.969", "O 0.826 2.686 -2.970", "O 0.608 -1.034 -2.212", "H -2.278 -0.633 4.536", "H -1.373 -2.730 3.824", "H 1.351 -0.409 4.315", "H -0.607 2.707 3.300", "H 1.515 2.576 2.189", "H -0.770 2.828 -0.540", "H -3.967 1.143 -0.357", "H -3.595 1.938 1.874", "H -4.147 -1.891 1.650", "H -2.507 -1.860 -1.557", "H -1.199 -3.353 -0.267", "H 1.463 -2.766 1.263", "H 2.998 -0.937 1.201", "H 3.491 0.165 -1.082", "H 3.172 1.246 -2.265", "H 3.019 -2.671 -1.587", "H -0.419 -0.067 -3.420", "H 0.338 3.428 -2.584", "H 1.073 2.117 -2.196", "H -0.342 1.432 -3.720", "H 1.504 -0.747 -2.512"], "saddle 3": ["Si -1.506 -0.051 -3.579", "Si -3.357 0.062 -2.130", "Si -3.114 1.918 -0.713", "Si -1.185 1.282 0.475", "Si 0.555 1.766 -1.029", "Si 0.523 -0.146 -2.387", "Si 0.327 -1.961 -0.907", "Si -1.152 -1.069 0.674", "H -1.369 -1.708 1.995", "Si -3.201 -1.604 -0.480", "O 3.308 -0.320 0.754", "N 3.835 0.851 1.373", "O 2.200 2.137 3.223", "O 1.401 -2.767 2.988", "O 0.951 -0.540 1.709", "H -1.504 1.130 -4.491", "H -1.631 -1.262 -4.442", "H -4.615 0.090 -2.933", "H -2.947 3.219 -1.418", "H -4.319 2.033 0.160", "H -1.032 1.990 1.777", "H 0.238 2.980 -1.836", "H 1.870 2.001 -0.381", "H 1.666 -0.240 -3.342", "H 1.644 -2.415 -0.390", "H -0.276 -3.111 -1.641", "H -3.268 -2.972 -1.080", "H -4.432 -1.472 0.362", "H 4.736 0.579 1.779", "H 4.058 1.506 0.616", "H 2.777 1.642 2.571", "H 2.062 1.514 3.951", "H 1.226 -1.891 2.501", "H 2.332 -2.964 2.809", "H 2.346 -0.396 1.121", "H 0.852 0.189 2.339"], "intermediate 2": ["Si -1.672 -0.174 -3.657", "Si -3.371 0.116 -2.066", "Si -2.932 2.025 -0.776", "Si -0.943 1.424 0.323", "Si 0.653 1.675 -1.391", "Si 0.407 -0.338 -2.573", "Si 0.380 -1.984 -0.880", "Si -0.711 -0.876 0.884", "H -1.394 -1.494 2.063", "Si -2.969 -1.432 -0.345", "O 3.288 -0.020 0.938", "N 3.496 1.205 1.641", "O 1.541 1.457 3.608", "O 1.881 -2.965 2.746", "O 0.847 -0.633 1.798", "H -1.620 0.940 -4.650", "H -1.932 -1.420 -4.438", "H -4.695 0.200 -2.758", "H -2.759 3.301 -1.529", "H -4.061 2.241 0.177", "H -0.620 2.351 1.451", "H 0.361 2.851 -2.263", "H 2.040 1.854 -0.878", "H 1.488 -0.566 -3.578", "H 1.797 -2.399 -0.630", "H -0.329 -3.204 -1.359", "H -3.231 -2.815 -0.891", "H -4.141 -1.228 0.588", "H 4.452 1.153 2.005", "H 3.502 1.948 0.935", "H 2.293 1.423 2.948", "H 1.921 1.129 4.437", "H 1.500 -2.114 2.405", "H 2.344 -3.342 1.983", "H 2.362 -0.292 1.196", "H 0.827 0.007 2.540"], "saddle 4": ["Si 1.951 -3.117 1.458", "Si -0.121 -2.128 1.940", "Si -1.278 -1.993 -0.092", "Si -0.041 -0.330 -1.201", "Si 1.737 -1.612 -2.058", "Si 3.085 -1.840 -0.153", "Si 3.117 0.398 0.569", "Si 0.925 1.342 0.328", "H 1.138 2.577 1.204", "Si 0.144 0.176 2.337", "O -1.366 2.295 0.269", "N -1.524 2.926 -0.965", "O -3.626 1.057 0.719", "O -3.727 1.289 -2.028", "O 1.124 2.356 -1.149", "H 2.786 -3.203 2.694", "H 1.765 -4.523 0.989", "H -0.836 -2.938 2.975", "H -1.353 -3.289 -0.833", "H -2.697 -1.597 0.166", "H -0.852 0.175 -2.359", "H 1.359 -2.916 -2.683", "H 2.513 -0.865 -3.096", "H 4.420 -2.455 -0.429", "H 4.165 1.085 -0.262", "H 3.664 0.458 1.964", "H 1.043 0.370 3.528", "H -1.197 0.626 2.847", "H -2.241 2.442 -1.547", "H -0.592 2.898 -1.440", "H -1.811 3.909 -0.856", "H -2.722 1.503 0.617", "H -3.821 1.083 -1.066", "H -3.278 0.515 -2.402", "H -3.427 0.136 0.944", "H 1.572 3.190 -0.928"], "intermediate 3": ["Si 2.031 -3.451 1.284", "Si -0.113 -2.742 1.922", "Si -1.442 -2.688 -0.008", "Si -0.437 -0.933 -1.203", "Si 1.444 -1.979 -2.146", "Si 2.916 -1.985 -0.322", "Si 2.662 0.252 0.374", "Si 0.304 0.893 0.283", "H 0.521 2.138 1.193", "Si -0.008 -0.435 2.378", "O -1.599 1.302 0.339", "N -1.932 2.427 1.092", "O -3.049 3.976 -0.934", "O -1.528 2.636 -2.731", "O 0.501 1.926 -1.211", "H 2.926 -3.486 2.481", "H 2.008 -4.850 0.757", "H -0.640 -3.665 2.977", "H -1.512 -3.993 -0.734", "H -2.851 -2.363 0.378", "H -1.358 -0.555 -2.332", "H 1.204 -3.333 -2.735", "H 2.037 -1.156 -3.246", "H 4.302 -2.426 -0.678", "H 3.595 1.022 -0.528", "H 3.311 0.397 1.723", "H 1.023 -0.247 3.462", "H -1.294 -0.135 3.112", "H -2.398 3.138 0.473", "H -1.057 2.830 1.489", "H -2.555 2.174 1.872", "H -2.517 3.527 -1.645", "H -0.761 2.341 -2.147", "H -1.970 1.814 -2.991", "H -2.801 4.912 -0.982", "H 1.034 2.713 -1.019"], "saddle 5": ["Si 2.228 -3.143 1.309", "Si 0.063 -2.546 1.988", "Si -1.351 -2.669 0.124", "Si -0.490 -0.930 -1.199", "Si 1.432 -1.872 -2.165", "Si 2.955 -1.697 -0.392", "Si 2.596 0.560 0.178", "Si 0.199 0.954 0.159", "H 0.485 2.425 1.271", "Si 0.069 -0.217 2.324", "O -1.602 1.485 0.381", "N -1.716 2.716 1.031", "O -3.562 1.498 -1.495", "O -1.782 3.700 -2.048", "O 0.259 2.131 -1.189", "H 3.159 -3.059 2.474", "H 2.285 -4.557 0.832", "H -0.367 -3.423 3.121", "H -1.371 -4.006 -0.542", "H -2.756 -2.393 0.552", "H -1.468 -0.601 -2.289", "H 1.258 -3.262 -2.682", "H 1.920 -1.051 -3.314", "H 4.358 -2.045 -0.776", "H 3.395 1.341 -0.832", "H 3.262 0.868 1.483", "H 1.178 0.104 3.287", "H -1.174 0.100 3.109", "H -2.062 3.430 0.378", "H -0.461 2.813 1.316", "H -2.342 2.632 1.839", "H -3.392 0.805 -2.151", "H -0.996 3.165 -1.764", "H -2.514 3.054 -2.002", "H -2.850 1.379 -0.817", "H 1.157 2.312 -1.500"], "held point 1": ["Si 1.193 3.516 -1.315", "Si 2.644 1.823 -2.078", "Si 3.563 0.677 -0.243", "Si 1.597 -0.205 0.722", "Si 0.698 1.622 1.889", "Si -0.458 2.698 0.154", "Si -1.553 0.996 -1.033", "Si 0.179 -0.599 -1.136", "H -1.179 -0.926 1.539", "Si 1.427 0.043 -3.024", "O -0.290 -2.209 -1.340", "N -0.952 -2.934 -0.281", "O -3.747 -2.916 -0.521", "O -3.617 -1.199 1.731", "O -0.461 -2.240 3.501", "H 2.005 4.562 -0.631", "H 0.540 4.161 -2.490", "H 3.649 2.408 -3.010", "H 4.482 -0.382 -0.748", "H 4.339 1.554 0.677", "H 1.857 -1.419 1.541", "H -0.145 1.292 3.064", "H 1.801 2.508 2.369", "H -1.338 3.821 0.587", "H -1.876 1.485 -2.407", "H -2.821 0.541 -0.416", "H 0.584 0.432 -4.186", "H 2.381 -1.012 -3.469", "H -0.999 -2.291 0.539", "H -0.295 -3.681 -0.034", "H -2.765 -3.056 -0.552", "H -3.842 -2.323 0.257", "H -2.608 -1.071 1.673", "H -3.748 -1.685 2.559", "H 0.502 -2.296 3.415", "H -0.747 -1.695 2.696"], "intermediate 4": ["Si 1.317 -1.664 -3.791", "Si 0.569 0.567 -3.787", "Si -1.671 0.639 -3.086", "Si -1.479 -0.163 -0.883", "Si -1.302 -2.497 -1.115", "Si 0.959 -2.713 -1.716", "Si 1.959 -1.437 -0.013", "Si 0.686 0.531 -0.186", "H -2.269 1.292 3.060", "Si 1.567 1.735 -2.008", "O 0.721 1.330 1.299", "N -0.227 2.428 1.349", "O -0.798 1.788 4.961", "O -1.307 -1.062 2.852", "O 1.197 0.218 3.807", "H 0.597 -2.421 -4.854", "H 2.770 -1.698 -4.119", "H 0.810 1.192 -5.118", "H -2.585 -0.192 -3.917", "H -2.160 2.046 -3.119", "H -2.574 0.280 0.018", "H -2.234 -3.033 -2.144", "H -1.557 -3.211 0.166", "H 1.446 -4.120 -1.762", "H 3.413 -1.199 -0.220", "H 1.766 -2.103 1.304", "H 1.109 3.151 -2.019", "H 3.055 1.718 -2.037", "H -0.963 2.096 2.001", "H 0.283 3.167 1.841", "H -1.224 1.407 5.744", "H -1.446 1.594 4.194", "H -0.398 -0.886 3.161", "H -1.729 -0.153 2.905", "H 1.141 0.608 2.908", "H 0.558 0.761 4.325"], "saddle 6": ["Si 3.001 -0.810 -2.603", "Si 1.792 -2.709 -1.920", "Si -0.442 -2.462 -2.599", "Si -1.108 -0.598 -1.325", "Si -0.241 1.266 -2.465", "Si 2.017 1.179 -1.820", "Si 1.768 1.033 0.513", "Si 0.214 -0.731 0.643", "H -3.573 1.896 0.352", "Si 1.504 -2.688 0.415", "O -0.812 -0.689 1.981", "N -0.067 -0.580 3.222", "O -1.798 3.030 1.175", "O -1.034 2.234 3.596", "O -3.536 -0.057 2.056", "H 3.066 -0.784 -4.092", "H 4.398 -0.897 -2.092", "H 2.447 -3.946 -2.430", "H -1.222 -3.678 -2.234", "H -0.598 -2.228 -4.060", "H -2.570 -0.539 -1.067", "H -0.848 2.536 -1.978", "H -0.450 1.176 -3.935", "H 2.815 2.355 -2.267", "H 3.040 0.720 1.219", "H 1.224 2.309 1.052", "H 0.752 -3.902 0.836", "H 2.784 -2.635 1.170", "H -0.502 -1.279 3.832", "H -0.347 0.345 3.580", "H -1.109 2.930 0.501", "H -2.743 2.415 0.724", "H -1.291 2.534 2.671", "H -0.365 2.869 3.888", "H -3.580 0.693 1.410", "H -2.587 -0.305 2.052"]}, "run_times": ["search by a learned potential (OrbMol-v2) plus a model of solvation (36 atoms): 794 s on 32 vCPUs (AMD EPYC).", "convergence of saddles, with the descents to their ends, by B3LYP-D4 in C-PCM water, in PySCF, 7 runs (36 atoms): 758 to 3,851 s each on 16 vCPUs (AMD EPYC, Intel Xeon).", "relaxation of the lowest candidates by B3LYP-D4 in C-PCM water, in PySCF, 8 runs (23 to 36 atoms): 46 to 1,697 s each on 16 vCPUs (AMD EPYC, Intel Xeon).", "vibrations by B3LYP-D4 in C-PCM water, in PySCF, 28 runs (23 to 36 atoms): 396 to 2,354 s each on 32 vCPUs (AMD EPYC, Intel Xeon).", "def2-TZVPD single points in PySCF, in four functionals in SMD water, and in ωB97M-V also in C-PCM and a vacuum, 14 runs (26 to 36 atoms): 736 to 1,936 s each on 8 vCPUs (AMD EPYC, Intel Xeon).", "search by a learned potential (OrbMol-v2) plus a model of solvation, 3 runs (13 to 26 atoms): 33 to 217 s each on 16 vCPUs (AMD EPYC).", "relaxation of the lowest candidates by B3LYP-D4 in C-PCM water, in PySCF, 3 runs (2 to 13 atoms): 12 to 147 s each on 4 vCPUs (AMD EPYC).", "vibrations by B3LYP-D4 in C-PCM water, in PySCF, 3 runs (2 to 13 atoms): 4 to 181 s each on 4 vCPUs (AMD EPYC).", "search by a learned potential (OrbMol-v2) plus a model of solvation, 2 runs (2 to 5 atoms): 13 to 72 s each on 4 vCPUs (AMD EPYC).", "def2-TZVPD single points in PySCF, in four functionals in SMD water, and in ωB97M-V also in C-PCM and a vacuum, 4 runs (2 to 23 atoms): 5 to 502 s each on 4 vCPUs (AMD EPYC)."]}